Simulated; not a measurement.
{"property": "core-level binding energies and their shifts (XPS)", "surface": "bare Cu(111)", "species": "WO2Cl2 (dichlorodioxotungsten), after a reaction on the surface. It is split into ClO2W (bonded to the surface's Cu) and Cl (bonded to the surface's Cu). Within the adsorbate 1 W–Cl bond opened.", "structure_from": "r²SCAN+rVV10 in our DFT code relaxed it, after a search with a learned potential. That search was for the whole adsorbate and met this product on the way, so other products may lie lower, and the barrier to it wasn't calculated. In that functional it lies at -1.85 eV from the clean slab and the free adsorbate.", "series": ["Core levels of the products of the adsorption of compounds of W on bare Cu(111), changing the ligands", "Core levels of the products of the adsorption of the compounds MO2Cl2 on bare Cu(111), changing the central atom M", "Core levels of the products of the adsorption of WO2Cl2 on the metals, nitrides and oxides that meet in selective deposition, changing the surface"], "slab": "The slab was cut from the bulk crystal, with 4 atomic layers. The lowest 2 are held at the bulk's places. Here its cell has 64 Cu, W, 2 O and 2 Cl in all, on 0.88 nm², which makes 1.14 of the added species per nm².", "definition": "A binding energy is the energy that takes one electron out of that atom's core shell, with the other electrons relaxed and the nuclei held, as in the main line of an X-ray photoelectron spectrum (XPS). It counts from the Fermi level. For a shift from a gas, the clean face's work function is added. A shift is this line less the other, so that a positive one is a higher binding energy. Its initial-state part is the change in the depth of the shell's Kohn–Sham level without a hole, and its final-state part is the rest, which is negative where the hole is better screened. Satellites, multiplets and vibrations are left out.", "method": "Plane-wave PAW DFT in VASP 6.6.1, in r²SCAN, RPBE and PBEsol, all on that one structure, with a cutoff of 450 eV, real-space projectors, Gaussian smearing of 0.15 eV, a shifted 4×4 mesh, and the Coulomb kernel cut off across the vacuum. The PAW files are Cu, W_sv_GW, O and Cl_GW. Each energy is the difference of two self-consistent total energies, with and without the hole (ΔSCF). The hole is spherical and has no spin, and the rest of the core is frozen. The runs have no spin. The electron goes to the Fermi level. Our own classical correction, for a charge and its mirror image with the calculated dipole, takes out the repulsion of the hole's periodic images. Charges are Bader's, from critic2, and count the hole's own. They're only a rough guide to a shift, since a hole makes its atom's basin swell, and the border between two atoms of one element moves easily. So a species' gain of Bader electrons overstates what the hole draws from the slab, most of all where its atom is bonded to the surface. A bond here is a distance within about 0.4 Å of the sum of two covalent radii.", "scale": "The calculation gives only differences, so each functional is made to match one measured line of each element, which no shift depends on: W 4f7/2 at 31.4 eV from the Fermi level in tungsten (as given by the X-Ray Data Booklet); Cl 2p3/2 at 207.39 eV in HCl gas (as given by Beach, 1985); O 1s at 539.9 eV in H2O gas (as given by Ozaki et al., 2016); Cu 2p3/2 at 932.7 eV from the Fermi level in copper (as given by the X-Ray Data Booklet).", "known_errors": "Our lab check was on faces of metals, clean and with atoms or small molecules. r²SCAN missed 19 measured shifts of the substrate's own top atoms by 0.07 eV on average, or 20% of their mean size (RPBE by 0.06 eV and PBEsol by 0.06 eV), and by 0.1 at most, and had the right sign in 15 of the 15 of 0.2 eV or more. It missed 34 binding energies by 0.20 eV on average, or 0.05% (RPBE by 0.26 eV and PBEsol by 0.27 eV), and by 0.7 at most. In a change of those from one species or surface to another it missed by 0.29 eV, or 23% of the changes' mean size. That met our own marks. It had no case like this one, with such a species on this sort of substrate, so these values' errors may be larger. A transition metal's own line in a compound is less sure: r²SCAN missed 6 measured shifts of Ti, Cr, Fe and Co between gases by 0.45 eV on average, or 18% (HSE06 by 0.30 eV). The scale of W is set in a metallic crystal, and carries over to other materials less well. On such scales r²SCAN's binding energies of gases were off from measurements by -0.1 to +0.1 eV for Sn, -1.2 to -0.3 eV for Ti, -1.1 to -0.3 eV for Cr, +0.3 to +0.4 eV for Fe and +0.2 to +0.9 eV for Co (at most 0.3%), and no other element was tested. A distance between such a line and another element's has that error too, and shifts between like compounds should be surer. On the molecules by which we chose the PAW files, r²SCAN's shifts differed on average from those of all-electron PySCF, whose whole core relaxes, by 0.07 eV for W (1%; 4 molecules; 0.03 eV in the final-state part alone), 0.09 eV for Cl (3%; 7 molecules; 0.03 eV in the final-state part alone), 0.03 eV for O (2%; 8 molecules; 0.05 eV in the final-state part alone) and 0.09 eV for Cu (16%; 3 molecules; 0.10 eV in the final-state part alone). In tests on Al, Cu or Ru, a line moved by 0.02 eV on average and 0.07 at most with the holes twice as far apart, at the same coverage (6 holes, in PBEsol); by 0.01 eV on average and 0.02 at most with a finer k-mesh (6 holes, in PBEsol); by 0.04 eV on average and 0.14 at most with a cutoff of 600 eV and exact projectors (6 holes, in r²SCAN). At the top of a tall species the holes' distance moved one by 0.11 eV. No thicker slab of a metal was tested. No shift of a surface species from a free molecule was checked against measurements, and such a one also has the error of the face's vacuum level. The lines are for this coverage, and include the field of the species in the other cells. In three PBEsol tests outside metals, a quarter of the coverage moved a line by 0.14 to 0.37 eV, or 14 to 27% of the species' change to the vacuum level. A line also depends on its structure: bonds 0.02 Å shorter moved one molecule's Hf 4f by 0.22 eV.", "substrate": {"about": "Its own lines are of a hole in a supercell of 64 atoms of the bulk crystal, at the slab's calculated lattice. The scales' crystals have lattices of their own, so even a pure metal's line can differ a little from the one that sets its scale.", "binding_energy_eV": {"Cu 2p3/2": {"r²SCAN": 932.8, "RPBE": 932.81, "PBEsol": 932.81}}, "clean_face's_work_function_eV": {"r²SCAN": 4.85, "RPBE": 4.61, "PBEsol": 4.92}, "work_function_with_the_species_in_r²SCAN_eV": 5.13}, "lines": [{"line": "W 4f7/2", "atom": "W1", "which_is": "W in ClO2W, bonded to 2 O and Cl, and to Cu of the surface", "atoms_like_it_with_itself": 1, "bond_lengths_ang": {"O": [1.74, 1.74], "Cl": [2.25], "surface Cu": [2.45]}, "height_over_the_clean_face's_outermost_heavy_atom_ang": 2.2, "binding_energy_eV": {"r²SCAN": 32.99, "RPBE": 32.85, "PBEsol": 32.83}, "shifts": [{"from": "free WO2Cl2's W bonded to 2 O and 2 Cl", "eV": {"r²SCAN": -4.48, "RPBE": -4.43, "PBEsol": -4.18}, "initial-state_part_in_r²SCAN_eV": -0.84, "final-state_part_in_r²SCAN_eV": -3.64}], "in_r²SCAN": {"bader_charge_without_and_with_the_hole_e": [2.05, 1.63], "species'_gain_of_bader_electrons_with_the_hole": 1.15, "correction_for_the_hole's_images_already_included_eV": 0.0}}, {"line": "Cl 2p3/2", "atom": "Cl2", "which_is": "Cl, bonded to 3 Cu of the surface", "atoms_like_it_with_itself": 1, "bond_lengths_ang": {"surface Cu": [2.33, 2.35, 2.39]}, "height_over_the_clean_face's_outermost_heavy_atom_ang": 1.9, "binding_energy_eV": {"r²SCAN": 198.29, "RPBE": 198.36, "PBEsol": 198.37}, "shifts": [{"from": "free WO2Cl2's Cl bonded to W", "eV": {"r²SCAN": -3.73, "RPBE": -3.78, "PBEsol": -3.59}, "initial-state_part_in_r²SCAN_eV": -0.71, "final-state_part_in_r²SCAN_eV": -3.02}], "in_r²SCAN": {"bader_charge_without_and_with_the_hole_e": [-0.53, -0.02], "species'_gain_of_bader_electrons_with_the_hole": 0.57, "correction_for_the_hole's_images_already_included_eV": -0.01}}, {"line": "O 1s", "atom": "O3", "which_is": "O in ClO2W, bonded to W, and to Cu of the surface", "atoms_like_it_with_itself": 2, "bond_lengths_ang": {"W": [1.74], "surface Cu": [2.12]}, "height_over_the_clean_face's_outermost_heavy_atom_ang": 2.2, "binding_energy_eV": {"r²SCAN": 530.21, "RPBE": 530.25, "PBEsol": 530.4}, "shifts": [{"from": "free WO2Cl2's O bonded to W", "eV": {"r²SCAN": -3.07, "RPBE": -3.13, "PBEsol": -2.9}, "initial-state_part_in_r²SCAN_eV": -0.04, "final-state_part_in_r²SCAN_eV": -3.03}], "in_r²SCAN": {"bader_charge_without_and_with_the_hole_e": [-0.93, -0.65], "species'_gain_of_bader_electrons_with_the_hole": 0.85, "correction_for_the_hole's_images_already_included_eV": -0.01}}, {"line": "Cl 2p3/2", "atom": "Cl4", "which_is": "Cl in ClO2W, bonded to W", "atoms_like_it_with_itself": 1, "bond_lengths_ang": {"W": [2.25]}, "height_over_the_clean_face's_outermost_heavy_atom_ang": 3.7, "binding_energy_eV": {"r²SCAN": 198.97, "RPBE": 199.02, "PBEsol": 199.0}, "shifts": [{"from": "free WO2Cl2's Cl bonded to W", "eV": {"r²SCAN": -3.05, "RPBE": -3.12, "PBEsol": -2.97}, "initial-state_part_in_r²SCAN_eV": -0.54, "final-state_part_in_r²SCAN_eV": -2.51}], "in_r²SCAN": {"bader_charge_without_and_with_the_hole_e": [-0.52, 0.03], "species'_gain_of_bader_electrons_with_the_hole": 0.81, "correction_for_the_hole's_images_already_included_eV": -0.08}}, {"line": "Cu 2p3/2", "atom": "Cu5", "which_is": "surface Cu bonded to 9 Cu, and to Cl of the species", "atoms_like_it_with_itself": 3, "bond_lengths_ang": {"Cu": "2.47 to 2.60", "species Cl": [2.33]}, "height_over_the_clean_face's_outermost_heavy_atom_ang": 0.0, "binding_energy_eV": {"r²SCAN": 932.6, "RPBE": 932.6, "PBEsol": 932.6}, "shifts": [{"from": "the substrate's own line", "eV": {"r²SCAN": -0.2, "RPBE": -0.21, "PBEsol": -0.21}, "initial-state_part_in_r²SCAN_eV": -0.32, "final-state_part_in_r²SCAN_eV": 0.12}], "in_r²SCAN": {"bader_charge_without_and_with_the_hole_e": [0.15, 0.65], "range_of_the_like_atoms'_initial-state_shifts_from_this_one_eV": [-0.06, 0.01], "correction_for_the_hole's_images_already_included_eV": 0.0}}, {"line": "Cu 2p3/2", "atom": "Cu6", "which_is": "surface Cu bonded to 9 Cu, and to W of the species", "atoms_like_it_with_itself": 1, "bond_lengths_ang": {"Cu": "2.45 to 2.59", "species W": [2.45]}, "height_over_the_clean_face's_outermost_heavy_atom_ang": -0.1, "binding_energy_eV": {"r²SCAN": 933.09, "RPBE": 933.1, "PBEsol": 933.09}, "shifts": [{"from": "the substrate's own line", "eV": {"r²SCAN": 0.29, "RPBE": 0.29, "PBEsol": 0.28}, "initial-state_part_in_r²SCAN_eV": 0.58, "final-state_part_in_r²SCAN_eV": -0.29}], "in_r²SCAN": {"bader_charge_without_and_with_the_hole_e": [-0.2, 0.29], "correction_for_the_hole's_images_already_included_eV": 0.0}}, {"line": "Cu 2p3/2", "atom": "Cu7", "which_is": "surface Cu bonded to 9 Cu, and to O of the species", "atoms_like_it_with_itself": 2, "bond_lengths_ang": {"Cu": "2.49 to 2.61", "species O": [2.15]}, "height_over_the_clean_face's_outermost_heavy_atom_ang": 0.1, "binding_energy_eV": {"r²SCAN": 932.65, "RPBE": 932.66, "PBEsol": 932.66}, "shifts": [{"from": "the substrate's own line", "eV": {"r²SCAN": -0.15, "RPBE": -0.15, "PBEsol": -0.15}, "initial-state_part_in_r²SCAN_eV": -0.11, "final-state_part_in_r²SCAN_eV": -0.04}], "in_r²SCAN": {"bader_charge_without_and_with_the_hole_e": [0.14, 0.64], "correction_for_the_hole's_images_already_included_eV": 0.0}}], "agreement_of_the_functionals": {"shifts_whose_sign_they_agree_on": 7, "shifts_whose_sign_they_disagree_on": 0, "their_mean_span": "0.13 eV, or 6% of the shifts' mean size"}, "clean_face's_top_atoms'_binding_energies_in_r²SCAN_eV": ["Cu bonded to 9 Cu, 0.0 Å deep: 932.48", "Cu bonded to 12 Cu, 2.0 Å deep: 932.77"], "structure": {"about": "In Å, with z along the outward normal. The atoms with lines are numbered, and the rest of the species and the slab's nearest atoms follow.", "cell_ang": [[10.07, 0.0, 0.0], [-5.035, 8.721, 0.0], [0.0, 0.0, 20.0]], "atoms": ["W1 0.00 0.00 0.00", "Cl2 2.58 -3.96 -0.31", "O3 -1.40 1.03 0.02", "Cl4 -0.03 -1.67 1.51", "Cu5 2.52 -5.39 -2.16", "Cu6 0.01 -1.03 -2.23", "Cu7 1.32 1.19 -2.09", "O 1.43 1.00 0.05", "Cu -1.28 1.18 -2.09", "Cu 3.84 -3.15 -2.13", "Cu 1.24 -3.16 -2.12", "Cu 0.04 -2.47 -4.20", "Cu -1.24 -0.27 -4.23", "Cu 2.56 -6.81 -4.17", "Cu 1.29 -0.27 -4.23", "Cu 3.81 1.18 -2.19", "Cu 1.29 -4.63 -4.20", "Cu 2.55 -0.99 -2.21", "Cu -1.26 -3.18 -2.18", "Cu 2.55 3.38 -2.19", "Cu 1.24 -7.56 -2.20", "Cu 0.05 3.37 -2.23", "Cu -2.51 -1.02 -2.19", "Cu 3.80 -4.64 -4.20", "Cu 2.53 1.90 -4.19", "Cu -0.01 -5.37 -2.21", "Cu 0.03 1.88 -4.17", "Cu -2.48 -2.45 -4.22", "Cu 2.54 -2.47 -4.19", "Cu 0.03 -6.82 -4.23", "Cu 1.29 4.08 -4.22", "Cu 3.80 -0.28 -4.21"]}, "run_times": ["the ground state of a slab in VASP, in PBEsol and then RPBE and then r²SCAN (69 atoms): 3,255 s on 16 vCPUs (AMD EPYC).", "a core hole of a slab in VASP, in PBEsol and then RPBE and then r²SCAN, 7 runs (69 atoms): 2,295 to 3,716 s each on 16 vCPUs (AMD EPYC, Intel Xeon)."]}